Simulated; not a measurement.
{"step": "Ga–H + H on an anion → bare Ga + H₂, in a cell of charge +1", "site": "a dangling bond on Ga, backed by three As", "place": "1.0 Å into the GaAs from interface 1, the upper (110) face of GaAs under HfO₂", "stack": "HfO₂ on GaAs(110)", "series": ["H that takes the H off one passivated site (at H103, a dangling bond on Ga, backed by three As) in a stack of HfO₂ on GaAs(110), by that H", "the step X–H + H on an anion → bare X + H₂, in a cell of charge +1 (X is the site's own atom), at the dangling bonds in a stack of HfO₂ on GaAs(110)"], "model": "The clean cell has 217 atoms and is 11.3 × 12.0 Å in the plane. It repeats 16 Å of GaAs and 11 Å of amorphous HfO₂, with no vacuum. The cell is a periodic stack of 16 Å of GaAs(110), at its own r²SCAN lattice in the plane, and 11 Å of amorphous HfO₂, of about 9.7 g/cm³. The channel's two faces have 10 As–Hf, 10 Ga–O, 2 Ga–H and 2 As–H bonds. The film has just enough oxygen to close every shell. The learned potentials NEP89 and PET-MAD melted the film and cooled it over about 160 ps, with restraints that kept the faces' chosen bonds, the layers and a small dipole, and kept it from crystallising. It was chosen from several such quenches for a clean gap and a weak field in the channel, in r²SCAN. r²SCAN made and undid 12 defects in it, to let it settle, and relaxed its atoms and its period. A real interface has many local structures, and this is only one model. Its faces' As was allowed to bond to the film's metal but not to O, which sets a large dipole. One As atom there is threefold. In HSE06 the film's bands, and probably its defects' levels with them, lie 1.1 eV lower against the channel than on a cation-terminated (001) face, and the barrier for electrons is 1.0 eV in place of 2.1.", "method": "Plane-wave PAW DFT in our DFT code, with waves that fade out about a cutoff of 510 eV and end at 561, the one k-point (¼, ¼, ¼) and 0.01 eV of Gaussian smearing. A model of springs sketched routes for this step, with its possible partners and the sides from which they meet. A learned potential followed those, and proposed 4 routes. The meta-GGA r²SCAN took a single point at each one's top, and relaxed the ends of each, with all atoms free in a fixed lattice. It ran a climbing-image nudged elastic band of five inner images on 2 of them, and the one with about the lowest top is given, with a preference for the named bonds and for low ends. The screened hybrid HSE06 then relaxed that route's ends and band again. The values in the double range-separated hybrid HISS are single points on HSE06's structures. A charge's periodic images are removed by this study's own solution of Komsa and Pasquarello's model for layered dielectrics. A band edge is the bulk's in the same functional, lined up by the potential in its layer. Every functional's start, top and end were solved with a search for lower electronic states. This is one step at one site of one model, and another mechanism can be lower. The energies have no vibrations, tunnelling or temperature.", "known_errors": "Against 10 measured activation energies of H₂'s reaction with dangling bonds and of the H's loss, with zero-point terms, HSE06 was 0.35 eV off on average (16% of their size). That missed our marks, but beat predicting no change between like cases. The others' mean misses were: HISS 0.36 eV (17%), r²SCAN 0.39 eV (18%). At the Si and Ge of a channel, its barriers counted from H₂ in the gas were on average 0.33 eV too low (21%), and its energies to free an H atom 0.48 eV too high (18%). Some of the measured barriers count from H₂ dissolved in the oxide, which could move that first error by 0.1 eV (6%) either way. Those are all in Si, SiGe, SiC or SiO₂, and no other material's, passivant's or step's energy was checked. This stack's HSE06 barrier for holes from GaAs into amorphous HfO₂, as a mean over its interfaces, is 0.92 eV (38%) over the median of 3 laboratories' measurements, which span 0.8 eV. This stack's HSE06 barrier for electrons from the valence edge of GaAs into amorphous HfO₂, as a mean over its interfaces, is 1.04 eV (32%) under one laboratory's measurement. In 162 cases drawn at random, a wider search from another seed found a top over 0.1 eV lower in r²SCAN for 11, by up to 1.05 eV (65% of its barrier). In 124 cases, VASP's r²SCAN barrier on the same structures differed by 0.01 eV on average (0.9%). A site alone was relaxed once from the clean stack's structure, with no search for lower forms. ", "notes": ["In r²SCAN another route's start, with the reactants placed otherwise, lies 0.18 eV under this one's, so the barrier from there is that much higher."], "conventions": "The reaction energy is the end's less the start's. Each is this route's own local minimum, with the reactants or the products side by side, and their lowest form can lie well under it. Atoms keep their numbers in the clean stack, but for added ones and the site's own H, which follow those, and z runs across the layers. Each near atom is given in one periodic image, so a bond may cross the cell's edge. An IAO charge is an atom's charge in our DFT code's intrinsic atomic orbitals. This thin cell's gap is wider than the bulk's, so it can hold a carrier on atoms that it would leave in a thick layer.", "bonds_in_HSE06": {"broken": ["Ga96–H218", "O112–H219"], "formed": ["H218–H219"]}, "barrier_eV": {"HSE06": 0.55, "HISS": 0.65, "r²SCAN": 0.44}, "reverse_barrier_eV": {"HSE06": 0.34, "HISS": 0.42, "r²SCAN": 0.3}, "reaction_energy_eV": {"HSE06": 0.2, "HISS": 0.23, "r²SCAN": 0.13}, "eV over the neutral dangling bond alone, H₂ in the gas and a hole at the valence edge of GaAs": {"start": {"HSE06": -1.1, "HISS": -1.37, "r²SCAN": -0.79}, "top": {"HSE06": -0.56, "HISS": -0.72, "r²SCAN": -0.36}, "end": {"HSE06": -0.9, "HISS": -1.14, "r²SCAN": -0.66}}, "agreement_of_the_functionals": {"spread_of_the_barrier": "0.21 eV, or 38% of HSE06's barrier", "all_give_the_reaction_energy_one_sign": true}, "paths": {"HSE06": {"distance_along_it_angstrom": [0.0, 0.44, 0.82, 1.27, 1.73, 1.98, 2.13], "uncorrected_energy_eV": [0.0, 0.08, 0.53, 0.33, 0.21, 0.18, 0.18], "lengths_angstrom": {"Ga96–H218": [1.6, 1.61, 1.83, 2.04, 2.18, 2.22, 2.23], "O112–H219": [0.98, 1.01, 1.38, 1.8, 2.07, 2.2, 2.25], "H218–H219": [1.54, 1.34, 0.91, 0.77, 0.76, 0.76, 0.76]}}, "r²SCAN": {"distance_along_it_angstrom": [0.0, 0.37, 0.77, 1.09, 1.44, 1.72, 2.06], "uncorrected_energy_eV": [0.0, 0.05, 0.42, 0.3, 0.18, 0.13, 0.11], "lengths_angstrom": {"Ga96–H218": [1.59, 1.61, 1.82, 1.97, 2.09, 2.15, 2.23], "O112–H219": [0.99, 1.01, 1.38, 1.7, 1.93, 2.08, 2.23], "H218–H219": [1.53, 1.36, 0.91, 0.79, 0.76, 0.76, 0.76]}}}, "hydrogen's_vibrations_in_r²SCAN": {"moving_atoms_with_all_others_held": ["H218", "H219"], "harmonic_modes_per_cm": {"start": [538, 589, 843, 897, 1763, 3126], "top": ["269i", 471, 680, 1129, 1172, 1998], "end": [195, 300, 353, 441, 651, 4154]}, "zero_point_energy_to_add_eV": {"barrier": {"H": -0.143, "D": -0.101}, "reverse_barrier": {"H": -0.04, "D": -0.028}, "reaction_energy": {"H": -0.103, "D": -0.073}}}, "rates": {"about": "Estimates as (kT/h) exp(−barrier/kT), with any zero-point term above, and with no entropy or tunnelling. They are for atoms that already lie as at that end, so the supply of a reactant isn't in them. A barrier under 0.15 eV has none, nor has a path with no top between its ends, or an end that is held or that lies over a dip. The isotope ratio is from the harmonic partition functions of the modes above. An error of 0.1 eV is a factor of 18 at 125 °C, and of 6 at 400 °C.", "forward at 125 °C": {"log10_per_second": {"HSE06": 7.8, "HISS": 6.5, "r²SCAN": 9.2}, "spread_in_decades": 2.7, "rate_over_that_with_D_for_every_moving_H": 3.6}, "forward at 400 °C": {"log10_per_second": {"HSE06": 10.1, "HISS": 9.4, "r²SCAN": 10.9}, "spread_in_decades": 1.5, "rate_over_that_with_D_for_every_moving_H": 2.3}, "reverse at 125 °C": {"log10_per_second": {"HSE06": 9.1, "HISS": 8.1, "r²SCAN": 9.6}, "spread_in_decades": 1.5, "rate_over_that_with_D_for_every_moving_H": 2.5}, "reverse at 400 °C": {"log10_per_second": {"HSE06": 10.9, "HISS": 10.3, "r²SCAN": 11.2}, "spread_in_decades": 0.9, "rate_over_that_with_D_for_every_moving_H": 2.2}}, "electrons_in_HSE06": {"gap of GaAs, eV": 1.25, "start": {"iao_charges": {"H218": -0.2, "H219": 0.37, "Ga96": 0.09, "O112": -0.77}}, "top": {"iao_charges": {"H218": -0.16, "H219": 0.22, "Ga96": 0.19, "O112": -0.79}}, "end": {"iao_charges": {"H218": 0.01, "H219": 0.06, "Ga96": 0.23, "O112": -0.79}}}, "ends_in_HSE06": {"start": [{"atom": "H218", "bonds_angstrom": {"Ga96": 1.596}}, {"atom": "H219", "bonds_angstrom": {"O112": 0.983}}, {"atom": "Ga96", "bonds_angstrom": {"H218": 1.596, "As80": 2.455, "As89": 2.473, "As86": 2.478}, "bond_angles_degrees": [104.1, 105.7, 109.3, 110.5, 112.9, 113.8]}, {"atom": "O112", "bonds_angstrom": {"H219": 0.983, "Hf208": 2.177, "Hf202": 2.283, "Hf179": 2.549}, "bond_angles_degrees": [82.3, 100.4, 111.0, 111.5, 117.8, 130.0]}], "end": [{"atom": "H218", "bonds_angstrom": {"H219": 0.758}}, {"atom": "H219", "bonds_angstrom": {"H218": 0.758}}, {"atom": "Ga96", "bonds_angstrom": {"As80": 2.417, "As86": 2.419, "As89": 2.437}, "bond_angles_degrees": [115.4, 117.3, 122.5]}, {"atom": "O112", "bonds_angstrom": {"Hf208": 1.982, "Hf202": 2.161, "Hf179": 2.349}, "bond_angles_degrees": [86.1, 119.1, 134.2]}]}, "near_atoms_in_HSE06_angstrom": {"start": {"H219": [0.44, 0.02, 0.22], "H218": [-0.91, 0.16, -0.51], "O112": [1.01, -0.34, 0.93], "O151": [-1.03, -2.04, 1.23], "Ga96": [-1.91, -0.13, -1.72], "Hf202": [-0.21, -0.81, 2.8], "Hf179": [0.73, -2.84, 0.53], "Hf208": [2.83, 0.84, 1.17], "O122": [1.44, 2.31, 1.69], "As95": [2.24, 1.82, -1.48], "O137": [-2.18, 2.12, 1.59], "As92": [2.1, -2.14, -1.74], "Hf172": [-0.34, 3.21, 1.23], "O102": [-1.06, 3.31, -0.56], "O136": [1.17, -2.32, 2.47], "O166": [0.06, 0.91, 3.67], "As80": [-0.52, -0.15, -3.74], "Ga90": [3.62, -0.18, -1.75], "As86": [-3.24, -2.2, -1.4], "O206": [2.99, -0.36, 2.84], "O99": [4.21, -0.32, 0.15], "As89": [-3.39, 1.85, -1.76], "Ga94": [-1.86, 3.72, -2.24], "Hf174": [2.97, -2.38, 3.45], "Ga75": [-4.59, -2.23, -3.51]}, "top, those over 0.1 Å from the start": {"H219": [0.0, 0.0, 0.0], "H218": [-0.69, 0.17, -0.57], "Ga96": [-1.95, -0.16, -1.86], "Hf208": [2.69, 0.78, 1.17]}, "end, those over 0.1 Å from the start": {"H219": [-0.56, 0.24, -0.34], "H218": [-1.06, 0.8, -0.46], "O112": [1.08, -0.46, 1.03], "Ga96": [-2.2, -0.19, -2.1], "Hf179": [0.76, -2.74, 0.58], "Hf208": [2.67, 0.71, 1.18], "O136": [1.13, -2.4, 2.57]}}, "other_routes_in_r²SCAN": ["Its top lies 0.12 eV over the given one's."], "run_times": ["r²SCAN relaxation in our DFT code (217 atoms): 143 s on 16 vCPUs (AMD EPYC).", "r²SCAN single point with a search for lower states in our DFT code, 5 runs (216 to 218 atoms): 216 to 642 s each on 32 vCPUs (AMD EPYC, Intel Xeon).", "sketches of the reaction's routes from a model of springs: 5 s on 2 vCPUs (AMD EPYC).", "searches for saddles and their ends with a learned potential, and not DFT (218 atoms): 19 s on one shared H100.", "r²SCAN single point in our DFT code, 4 runs (218 atoms): 97 to 112 s each on 16 vCPUs (AMD EPYC, Intel Xeon).", "r²SCAN relaxation of a reaction's end in our DFT code, 8 runs (218 atoms): 191 to 903 s each on 16 vCPUs (AMD EPYC, AMD EPYC 9755, Intel Xeon).", "r²SCAN elastic band in our DFT code, 2 runs (218 atoms): 520 to 1,589 s each on 32 vCPUs (AMD EPYC, Intel Xeon).", "r²SCAN relaxation of a reaction's end in our DFT code (216 atoms): 136 s on 32 vCPUs (AMD EPYC).", "HSE06 relaxation in our DFT code (217 atoms): 416 s on 32 vCPUs (AMD EPYC).", "HSE06 single point with a search for lower states in our DFT code, 5 runs (216 to 218 atoms): 62 to 74 s each on one H100.", "HSE06 relaxation of a reaction's end in our DFT code (218 atoms): 1,482 s on 32 vCPUs (Intel Xeon).", "HSE06 relaxation of a reaction's end in our DFT code, 2 runs (216 to 218 atoms): 29 to 33 s each on one H100.", "HSE06 elastic band in our DFT code (218 atoms): 145 s on one H100.", "HISS single point with a search for lower states in our DFT code, 4 runs (216 to 218 atoms): 79 to 92 s each on one H100.", "HISS single point with a search for lower states in our DFT code (217 atoms): 97 s on one H200.", "r²SCAN displacements of hydrogen in our DFT code, 3 runs (218 atoms): 931 to 1,095 s each on 16 vCPUs (AMD EPYC 9755, Intel Xeon 6975P-C)."]}